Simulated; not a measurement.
{"formula": "La3NiPd2Sn3", "space_group": "P-62m", "property": "electron–phonon coupling and superconductivity", "method": {"name": "Harmonic phonons and their coupling to the electrons by linear response in PBEsol, with spin–orbit coupling, and then the isotropic Eliashberg equations, with an assumed μ* of 0.13, the conventional value (arXiv:cond-mat/9604124), which we take at the phonons' root mean square energy", "program": "dft", "known_error": "In our tests on 11 heavy superconductors it gave 0.4 to 3.4 times the measured transition temperatures, and typically 0.8 times."}, "notes": ["The mesh of phonons stands for a supercell 12 Å wide. The electrons' smearing of 0.4 eV, with which the phonons were calculated, can hide a weak charge-density wave. For the sums over the Fermi surface, the phonons and their coupling were interpolated onto a much denser mesh.", "A transition temperature of zero means that none was found down to 0.1 K.", "It's in PBEsol since we don't run r²SCAN's linear response with spin–orbit coupling."], "caution": "Some of these results are doubtful; see the notes after them.", "values": {"electron_phonon_coupling_lambda": 0.14, "lambda_by_the_element_that_moves": {"La": 0.05, "Ni": 0.01, "Pd": 0.03, "Sn": 0.04}, "three_lowest_branches_share_of_lambda_percent": 24, "most_strongly_coupled_share_of_the_zone_that_gives_half_of_lambda_percent": 34, "superconducting_temperature_K": 0.0, "superconducting_temperature_at_other_mu_star_K": {"0.10": 0, "0.16": 0}, "superconducting_temperature_anisotropic_K": 0.0, "sommerfeld_coefficient_with_phonon_enhancement_mJ_per_K2_per_mol_of_formula_units": 5.8, "states_of_both_spins_at_fermi_level_per_eV_per_atom": 0.24, "plasma_energy_eV": 2.0, "root_mean_square_fermi_speed_1e6_m_per_s": 0.37, "coupling_weighted_logarithmic_mean_phonon_energy_meV": 11, "coupling_weighted_root_mean_square_phonon_energy_meV": 13, "lambda_times_mean_square_phonon_energy_meV2": 22, "phonon_energy_below_which_half_of_lambda_lies_meV": 12, "highest_phonon_energy_meV": 24}, "structure": {"cell": {"a": 7.684, "c": 4.119}, "sites": [["La", "3f", 0.4117, 0, 0], ["Ni", "1a", 0, 0, 0], ["Pd", "2d", "1/3", "2/3", 0.5], ["Sn", "3g", 0.7619, 0, 0.5]], "relaxed_in": "r²SCAN", "starting_structure": "a calculated one from the Open Quantum Materials Database"}, "ground_state": {"method": "r²SCAN", "program": "dft", "energy_above_hull_meV_per_atom": 0, "magnetic_order": "none"}, "notes_on_the_results": {"notes": ["The values aren't for the structure given, but for the one to which it relaxes again in PBEsol without spin–orbit coupling, where its volume is 3.6% smaller.", "With an eighth of the points on the mesh for the Fermi surface, λ comes out 2% lower. The full mesh's density of states is within 3% of the converged one. The phonons' own mesh wasn't refined. At q = (0, 0, 0.5) and q = (0.5, 0, 0.5) in the reciprocal axes of the cell that is given, where a distortion would double the primitive cell, the phonons are merely interpolated, so an instability there could be missed."]}, "run_times": {"this_property": ["PBEsol single point, 2 runs (9 atoms): 14 s (54 k-points) and 17 s (588 k-points) on 4 vCPUs.", "PBEsol relaxation (9 atoms, 225 k-points, 5 steps): 39 s on 4 vCPUs (Intel Xeon).", "PBEsol+SOC DFPT electron–phonon coupling with its ground state, Boltzmann resistivity and Eliashberg equations (9 atoms, 324 k-points, 12-point q-mesh, 6,144-point fine k- and q-mesh): 54 min on 60 vCPUs (Intel Xeon).", "Together these used 54 vCPU-hours."]}}